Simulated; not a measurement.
{"formula": "K3Y(BO3)2", "space_group": "P-3m1", "property": "refractive index and optical absorption", "method": {"name": "r²SCAN by independent particles, moved to HSE06's gap, without excitons, local fields, phonons or spin–orbit coupling", "program": "dft", "known_error": "In our tests on 54 crystals with direct gaps over 1.2 eV, it missed the refractive index measured below the gap by 3% on average, while Abbe numbers were about a quarter too high, and absorption near the edge was often only half the measured."}, "notes": ["The remaining notes are on the crystal's structure and ground state.", "The gap in r²SCAN is typically 20 to 30% too narrow, by our tests."], "caution": "The crystal's structure or ground state is in some doubt; see the notes after the results.", "structure": {"cell": {"a": 5.524, "c": 6.797}, "sites": [["K", "1a", 0, 0, 0], ["K", "2d", "1/3", "2/3", 0.2571], ["Y", "1b", 0, 0, 0.5], ["B", "2d", "1/3", "2/3", 0.702], ["O", "6i", 0.1887, 0.8113, 0.7012]], "relaxed_in": "r²SCAN", "starting_structure": "a calculated one from the Alexandria database"}, "values": {"refractive_index_at_long_wavelengths": 1.61, "electronic_permittivity": 2.6, "refractive_index_at_589_nm": 1.63, "refractive_index_at_589_nm_by_polarisation": {"across c": 1.64, "along c": 1.6}, "birefringence_at_long_wavelengths": 0.037, "birefringence_at_589_nm": 0.039, "abbe_number": 58, "onset_of_direct_absorption_at_1_per_μm_eV": 5.86, "onset_above_band_gap_eV": 1.26, "onset_of_direct_absorption_at_10_per_μm_eV": 7.22, "direct_absorption_at_589_nm_per_μm": 0, "efficiency_of_an_ideal_solar_cell_0.5_μm_thick_by_direct_absorption_percent": 0.0}, "ground_state": {"method": "r²SCAN", "program": "dft", "energy_above_hull_meV_per_atom": 6, "magnetic_order": "none"}, "notes_on_the_results": {"notes": ["Every transition is moved up by 1.08 eV, which makes the least direct gap 4.60 eV, as in HSE06. That is also its band gap.", "The transition across r²SCAN's least direct gap, at Γ, is forbidden or nearly so: its Kane energy 2|p|²/m is under 0.01 eV. The first transition at that point whose mean Kane energy is 1 eV or more lies 1.17 eV higher.", "Direct absorption that is under 1 per μm, but can still matter in a thick piece, begins at the least direct gap of 4.60 eV.", "Some polarisation reaches 1 per μm at 5.82 eV, and at 6.44 eV all of them do, a spread of 0.62 eV. By axis, it is first reached at 5.82 eV across c and 6.44 eV along c.", "Up to 12 eV, the mean ε₂, smoothed by 0.1 eV, has peaks of 2.5 at 8.8 eV and 3.7 at 10.2 eV.", "The onsets share the error of HSE06's gap. In our tests on crystals other than halides to which it gave 4 to 6 eV, HSE06 missed 14 measured band gaps by 0.4 eV on average, nearly always too narrow, and 28 edges of absorption by as much, either way.", "The remaining notes are on the crystal's structure and ground state.", "The crystal lies 6 meV per atom above another structure of this formula, one from the Materials Project in space group Pnnm."]}, "run_times": {"this_property": ["HSE06 single point with band energies (12 atoms, 36 k-points, bands at 1 k-point): 13 s on 16 vCPUs (Intel Xeon).", "r²SCAN single point with independent-particle optics (12 atoms, 100 k-points, 84 bands, k·p interpolation between the k-points): 46 s on 4 vCPUs (Intel Xeon).", "r²SCAN single point with independent-particle optics (12 atoms, 100 k-points, 1 k-point for the optics, 27 empty bands): 15 s on 4 vCPUs (Intel Xeon).", "Together these used 7.5 vCPU-minutes."]}}